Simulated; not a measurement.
{"formula": "Cs2MgZn2Se4", "space_group": "C2/m", "property": "refractive index and optical absorption", "method": {"name": "r²SCAN+rVV10 by independent particles, moved to HSE06's gap, without excitons, local fields, phonons or spin–orbit coupling", "program": "dft", "known_error": "In our tests on 54 crystals with direct gaps over 1.2 eV, it missed the refractive index measured below the gap by 3% on average, while Abbe numbers were about a quarter too high, and absorption near the edge was often only half the measured."}, "notes": ["The onsets share the error of HSE06's gap. In our tests on 150 semiconductors to which it gave 1 to 4 eV, HSE06 missed the measured gap by 0.3 eV on average, and was up to about 1 eV too narrow in ionic ones.", "The remaining notes are on the crystal's structure and ground state.", "The gap in r²SCAN+rVV10 is typically 20 to 30% too narrow, by our tests."], "caution": "Some of these results are doubtful; see the notes after them.", "values": {"refractive_index_at_long_wavelengths": 2.26, "electronic_permittivity": 5.09, "refractive_index_at_589_nm": 2.37, "refractive_index_at_589_nm_by_polarisation": {"at 6° from c": 2.33, "along b": 2.37, "nearly perpendicular to the bc plane": 2.41}, "birefringence_at_long_wavelengths": 0.066, "birefringence_at_589_nm": 0.08, "abbe_number": 15, "onset_of_direct_absorption_at_1_per_μm_eV": 3.27, "onset_above_band_gap_eV": 0.07, "onset_of_direct_absorption_at_10_per_μm_eV": 4.17, "direct_absorption_at_589_nm_per_μm": 0, "efficiency_of_an_ideal_solar_cell_0.5_μm_thick_by_direct_absorption_percent": 2.3}, "structure": {"cell": {"a": 15.719, "b": 4.038, "c": 8.178, "beta": 107.08}, "sites": [["Cs", "4i", 0.1283, 0, 0.5425], ["Mg", "2a", 0, 0, 0], ["Zn", "4i", 0.3295, 0, 0.0238], ["Se", "4i", 0.203, 0, 0.1625], ["Se", "4i", 0.4792, 0, 0.2098]], "relaxed_in": "r²SCAN+rVV10", "starting_structure": "a calculated one from the Alexandria database"}, "ground_state": {"method": "r²SCAN+rVV10", "program": "dft", "energy_above_hull_meV_per_atom": 29, "magnetic_order": "none"}, "notes_on_the_results": {"notes": ["Every transition is moved up by 0.44 eV, which makes the least direct gap 3.21 eV, as in HSE06. That is also its band gap.", "The transition across r²SCAN+rVV10's least direct gap, at Γ, is allowed: its Kane energy 2|p|²/m is 2.95 eV, as a mean over polarisations. Another strong transition lies only 0.04 eV higher, and isn't counted.", "Some polarisation reaches 1 per μm at 3.23 eV, and at 3.47 eV all of them do, a spread of 0.24 eV. The first polarisation lies at 35° from c and the last at 53° from a, 89° apart.", "Up to 10 eV, the mean ε₂, smoothed by 0.1 eV, has a peak of 9.1 at 5.2 eV.", "Spin–orbit coupling, which is left out, narrows the least direct gap by 0.13 eV, and may move the onsets by as much."]}, "run_times": {"this_property": ["HSE06 single point with band energies (9 atoms, 36 k-points, bands at 7 k-points): 24 s on 16 vCPUs (Intel Xeon).", "r²SCAN+rVV10 single point with independent-particle optics (9 atoms, 80 k-points, 103 bands, k·p interpolation between the k-points): 71 s on 4 vCPUs (Intel Xeon).", "r²SCAN+rVV10 single point with independent-particle optics (9 atoms, 80 k-points, 1 k-point for the optics, 20 empty bands): 40 s on 4 vCPUs (Intel Xeon).", "Together these used 14 vCPU-minutes."]}}